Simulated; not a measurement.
{"formula": "Cs3Ho3NpS8", "space_group": "R-3m", "property": "Bader charges", "method": {"name": "r²SCAN+rVV10, with Bader's analysis of the density", "program": "our DFT code", "known_error": "In our tests on ten compounds of lanthanides with 4f in the core, our DFT code's charge on the lanthanide was 0.03 to 0.08 e higher than VASP's, and no other element's differed by more."}, "notes": ["Sites are numbered by element in the order of the structure's list, and are given only where an element's atoms differ by 0.05 e or more.", "A Bader charge is not an oxidation state: in a salt it's usually smaller, and in an alloy it also counts how the atoms share the space.", "Our own script averages the atoms' charges, and gives any maximum of the density on a bond between two like atoms of a non-metal or metalloid to those atoms.", "The values leave out spin–orbit coupling.", "The remaining notes are on the crystal's structure and ground state.", "Ho is calculated as trivalent, with its 4f electrons held in the core, so their moment and levels are left out. Its PAW file is pslibrary's, regenerated with an added f projector that was set by agreement with VASP.", "A partly filled 5f shell has several states in r²SCAN, and a calculation can end in one that is up to 0.1 eV per atom above the lowest, with another gap and another ranking of the magnetic orders.", "The ground state's moments on neptunium are the spins alone, without the orbital moments that spin–orbit coupling brings. The real moments on neptunium, and their order, may be quite different, or they may vanish.", "r²SCAN puts the filled 5f levels of neptunium too high and the empty ones too low, so the real gap may be much wider than r²SCAN's.", "r²SCAN+rVV10 can choose the wrong magnetic order, or give one to a crystal that really has none."], "caution": "The crystal's structure or ground state is in some doubt; see the notes after the results.", "structure": {"cell": {"a": 7.999, "c": 24.388}, "sites": [["Cs", "9d", 0.5, 0, 0.5], ["Ho", "9e", 0.5, 0, 0], ["Np", "3a", 0, 0, 0], ["S", "6c", 0, 0, 0.2735], ["S", "18h", 0.1651, 0.8349, 0.0596]], "relaxed_in": "r²SCAN+rVV10", "starting_structure": "a calculated one from the Alexandria database"}, "values": {"mean_charges_e": {"Cs": 0.81, "Ho": 1.97, "Np": 2.04, "S": -1.3}, "charges_of_unlike_sites_e": {"S1": -1.37, "S2": -1.27}, "mean_basin_volumes_Å3": {"Cs": 36.2, "Ho": 15.3, "Np": 19.0, "S": 32.4}}, "ground_state": {"method": "r²SCAN+rVV10", "program": "our DFT code", "energy_above_hull_meV_per_atom": 0, "magnetic_order_without_4f_moments": "ferromagnetic", "kind_of_order_is_decided_in_this_method": false}, "notes_on_the_results": {"notes": ["The basins leave out 4% of the cell, where the density is under 0.001 electrons per bohr³.", "The remaining notes are on the crystal's structure and ground state.", "Its orders lie further apart than couplings of spins could put them, mostly by their fillings of the 5f orbitals, so the order is in doubt."]}, "run_times": {"this_property": ["Our DFT code, r²SCAN+rVV10 single point with Bader charges (15 atoms, 84 k-points, spin-polarised): 7.3 min on 16 vCPUs (Intel Xeon)."]}}